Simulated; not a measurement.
{"formula": "BaMgZn2Al", "space_group": "I4mm", "property": "relaxed structure and formation energy", "method": {"name": "r²SCAN", "program": "dft", "known_error": "On alloys and other crystals with few anions or none in our tests, it missed measured formation enthalpies by 0.05 eV per atom and volumes by 1.5% on average. Its competing phases and elements may have used any of our builds. Put on one zero, their energies agreed within 0.13 meV per atom in nine of ten, but about one magnetic run in fifty ended in another state."}, "notes": ["A learned potential took the relaxation's first steps, and DFT finished it. No distortion of lower symmetry was looked for, except any that an order of spins or orbitals brings, so the crystal may be unstable against one.", "The hull is built from a list of measured and predicted phases of these elements, in the same method. Most of those were relaxed by a learned potential and then loosely by DFT, which in a few left the potential's cell as it was.", "The states at the Fermi level are averaged over about 0.1 eV.", "Our list of phases has no other structure of this formula, so none was compared."], "structure": {"cell": {"a": 4.721, "c": 11.054}, "sites": [["Ba", "2a", 0, 0, 0], ["Mg", "2a", 0, 0, 0.3704], ["Zn", "4b", 0, 0.5, 0.2377], ["Al", "2a", 0, 0, 0.6362]], "relaxed_in": "r²SCAN", "before_relaxation": {"source": "a calculated one from the Open Quantum Materials Database", "space_group": "I4mm", "cell": {"a": 4.654, "c": 11.302}, "sites": [["Ba", "2a", 0, 0, 0], ["Mg", "2a", 0, 0, 0.373], ["Zn", "4b", 0, 0.5, 0.2373], ["Al", "2a", 0, 0, 0.6314]]}}, "values": {"formation_energy_eV_per_atom": -0.14, "energy_above_hull_meV_per_atom": 96, "cohesive_energy_eV_per_atom": 2.2, "band_gap_eV": 0.0, "states_at_fermi_level_per_eV_per_atom": 0.6, "unenhanced_sommerfeld_coefficient_mJ_per_K2_per_mol_of_atoms": 1.4, "density_g_per_cm3": 4.3, "volume_Å3_per_atom": 24.64, "magnetic_order": "none", "dimensions_of_bonding": 3, "is_polar": true, "nearest_neighbours_Å": {"Zn–Al": 2.61, "Mg–Zn": 2.78, "Ba–Zn": 3.53}, "neighbours": {"Ba": "8 Zn (4 at 3.53 and 4 at 3.74 Å), 4 Mg at 3.63 Å and 4 Al at 3.66 Å", "Mg": "4 Zn at 2.78 Å, 1 Al at 2.94 Å and 4 Ba at 3.63 Å", "Zn": "2 Al at 2.61 Å, 2 Mg at 2.78 Å, 4 Zn at 3.34 Å and 4 Ba (2 at 3.53 and 2 at 3.74 Å)", "Al": "4 Zn at 2.61 Å, 1 Mg at 2.94 Å and 4 Ba at 3.66 Å"}, "lowest_mixture_of_other_formulas": [{"formula": "Ba2Zn9Al", "space_group": "C2", "share_of_atoms": 0.46, "formation_energy_eV_per_atom": -0.272, "structure_is_from": "our own calculations"}, {"formula": "BaMg9Zn2", "space_group": "I4_1/amd", "share_of_atoms": 0.267, "formation_energy_eV_per_atom": -0.113, "structure_is_from": "Alexandria"}, {"formula": "Ba7Al10", "space_group": "R-3m", "share_of_atoms": 0.219, "formation_energy_eV_per_atom": -0.299, "structure_is_from": "the Materials Project"}, {"formula": "BaZnAl3", "space_group": "I4mm", "share_of_atoms": 0.055, "formation_energy_eV_per_atom": -0.29, "structure_is_by_analogy": true}], "energy_above_that_mixture_meV_per_atom": 96}, "notes_on_the_results": {"notes": ["The formation energy is relative to bcc Ba, hcp Mg, hcp Zn and fcc Al.", "No lower state came from starting with parallel spins."]}, "run_times": {"relaxation_and_ground_state": ["The learned potential PET-MAD, first guess at the structure, which DFT may not use (5 atoms): 8 s on 4 vCPUs (AMD EPYC).", "r²SCAN single point, 5 runs (5 atoms): from 9 s (256 k-points, light settings) to 20 s (864 k-points) on 4 vCPUs (Intel Xeon), summing to 78 s.", "r²SCAN relaxation (5 atoms, 400 k-points, 5 steps): 21 s on 4 vCPUs (Intel Xeon).", "r²SCAN relaxation (5 atoms, 864 k-points, 4 steps): 4 s on 16 vCPUs (AMD EPYC).", "r²SCAN single point with band energies (5 atoms, 400 k-points, bands at 153 k-points): 32 s on 4 vCPUs (Intel Xeon).", "Together these used 10 vCPU-minutes."]}}